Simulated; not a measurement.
{"formula": "Li2Fe(SO4)2", "space_group": "P2_1/c", "property": "effective masses", "method": {"name": "r²SCAN+U without spin–orbit coupling or phonons, as the bare bands' conductivity masses, averaged over each edge's carriers at 300 K", "program": "The DFT code and BoltzTraP2 26.3.1"}, "notes": ["A carrier's mass is the harmonic mean over directions.", "The distance to the next band is the least at one k-point, among the states within 0.1 eV of the edge.", "The moments are held in their order, which a real crystal may have lost at 300 K. Another order, even of nearly the same energy, can halve or double a heavy mass.", "Values are capped at 50 mₑ. A heavier mass is only rough, and the interpolation's noise can make it far too light.", "These masses can depend strongly on the U, and with the same U two codes differed by a quarter in one of our tests. Real carriers in such a crystal may hop as small polarons, which are left out.", "Coordinates of k are in the reciprocal axes of the conventional cell.", "The remaining notes are on the crystal's structure and ground state.", "In our tests on oxides, the gap in r²SCAN with a U missed measured ones by 0.5 eV on average, and was about as often too wide as too narrow.", "r²SCAN+U can choose the wrong magnetic order, or give one to a crystal that really has none."], "caution": "Some of these results are doubtful; see the notes after them.", "values": {"electron_mass_mₑ": "over 50", "electron_masses_by_direction_mₑ": {"at 6° from a": "over 50", "at 6° from the normal to the ab plane": "over 50", "along b": "over 50"}, "electron_density_of_states_mass_mₑ": 32, "effective_density_of_conduction_states_at_300_K_per_cm3": 4.6e+21, "conduction_bottom_at": "Γ", "distance_to_the_next_conduction_band_of_its_spin_eV": 0.18, "hole_mass_mₑ": "over 50", "hole_masses_by_direction_mₑ": {"at 18° from a": "over 50", "along b": "over 50", "at 18° from the normal to the ab plane": "over 50"}, "hole_density_of_states_mass_mₑ": 26, "effective_density_of_valence_states_at_300_K_per_cm3": 3.4e+21, "valence_top_at": "zone-boundary point k = (0.5, 0, 0)", "distance_to_the_next_valence_band_of_its_spin_eV": 1.35}, "structure": {"cell": {"a": 5.003, "b": 8.111, "c": 8.898, "beta": 121.82}, "sites": [["Li", "4e", 0.0076, 0.1327, 0.6029], ["Fe", "2a", 0, 0, 0], ["S", "4e", 0.3335, 0.6998, 0.2977], ["O", "4e", 0.1799, 0.5841, 0.1495], ["O", "4e", 0.1947, 0.6318, 0.7403], ["O", "4e", 0.2827, 0.6523, 0.4411], ["O", "4e", 0.3249, 0.205, 0.1329]], "relaxed_in": "r²SCAN+U (U = 2.5 eV on Fe)", "starting_structure": "a calculated one from the Materials Project"}, "ground_state": {"method": "r²SCAN+U", "program": "dft", "energy_above_hull_meV_per_atom": 2, "magnetic_order": "antiferromagnetic"}, "notes_on_the_results": {"notes": ["The conduction band comes within 0.02 eV of its bottom at the zone-boundary point k = (0.5, 0, 0) too.", "Electrons, whose edge lies at Γ: 500 mₑ at 6° from a, 880 at 6° from the normal to the ab plane and 990 along b, with a harmonic mean of 720. Their band comes within 0.02 eV of that edge at the zone-boundary point k = (0.5, 0, 0), where the gap counts as direct. Their density-of-states mass, with all bands and valleys, is 32.0 mₑ. At the edge's own wavevector, the next band of its spin lies 0.23 eV higher. Among the states within 0.1 eV of the edge, that vertical distance falls to about 0.18 eV.", "Holes, whose edge lies at the zone-boundary point k = (0.5, 0, 0): 76 mₑ at 18° from a, 180 along b and 240 at 18° from the normal to the ab plane, with a harmonic mean of 130. Their density-of-states mass, with all bands and valleys, is 26.3 mₑ. At the edge's own wavevector, the next band of its spin lies 1.40 eV lower. Among the states within 0.1 eV of the edge, that vertical distance falls to about 1.35 eV.", "HSE06 puts a band edge in another valley, so the masses may differ from these."], "on_the_method": {"known_error": "We have no test on magnets or on bands as narrow as its electrons' and holes', whose masses depend strongly on the functional and the U, and whose real carriers often hop as small polarons."}}, "run_times": {"this_property": ["r²SCAN+U single point with band energies, 4 runs (26 atoms, 144 k-points, spin-polarised): from 36 s (bands at 40 k-points) to 3.3 min (bands at 320 k-points) on 16 vCPUs, summing to 8.0 min.", "BoltzTraP2, band interpolation and Boltzmann transport (26 atoms, 6 bands, 101 irreducible k-points): 4 s on 4 vCPUs (AMD EPYC).", "Together these used 2.1 vCPU-hours."]}}